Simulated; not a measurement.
{"formula": "Sc6GaP2", "space_group": "Immm", "property": "orbital make-up of the electronic states", "method": {"name": "r²SCAN, with Löwdin's projections of the states", "program": "our DFT code", "known_error": "In our tests on 61 crystals, our DFT code and VASP agreed within 0.05 eV on a centre and 1 point on a share nine times in ten, but another choice of orbitals often changes a share by 10 to 60% of itself, and typically moves a centre by 0.1 eV, or by 0.3 for an early metal's d and 0.7 for a metal's p."}, "notes": ["Our DFT code projects the states on free atoms' orbitals, made orthogonal by Löwdin's method, and our own script averages over energy, so counts and shares are approximate.", "A shell's centre is the mean energy of the middle 80% of its filled states, over all its element's atoms, and its marks are the means around their 10% and 90% points. Its count includes its share of the bonds, so a formally empty shell has one too.", "Energies are from the Fermi level, and states are counted down to −17 eV. A shell may have gaps between its marks, so its centre is a mean and needn't be a level. Weight in a distant band can pull a mark far out, and the centre too.", "Densities of states are of both spins, and are converged to about 5%, except beside narrow peaks and in dips. Those at the Fermi level are averaged over about 0.1 eV, so beside a steep edge they take in its tail.", "The rest of the states lies in shells that aren't named, such as most elements' outer s, or in no orbital, as between the atoms. Most metals' empty p shells aren't projected on, so their neighbours' counts and shares take in part of that weight.", "The d shell of Sc is wide enough to take in part of the neighbours' states, so its weight in the filled states and at the Fermi level can be too high."], "caution": "The crystal's structure or ground state is in some doubt; see the notes after the results.", "structure": {"cell": {"a": 8.459, "b": 8.505, "c": 9.909}, "sites": [["Sc", "8l", 0, 0.1932, 0.246], ["Sc", "8m", 0.3007, 0, 0.3385], ["Sc", "8n", 0.2917, 0.1787, 0], ["Ga", "2a", 0, 0, 0], ["Ga", "2c", 0.5, 0.5, 0], ["P", "4g", 0, 0.3199, 0], ["P", "4j", 0.5, 0, 0.1454]], "relaxed_in": "r²SCAN", "starting_structure": "a calculated one from the Alexandria database"}, "values": {"filled_shells": {"Sc 3d": {"electrons_per_atom": 1.9, "centre_eV": -1.64, "lower_mark_eV": -5.4, "upper_mark_eV": -0.2}, "Ga 4s": {"electrons_per_atom": 1.3, "centre_eV": -6.53, "lower_mark_eV": -7.7, "upper_mark_eV": -3.4}, "Ga 4p": {"electrons_per_atom": 2.8, "centre_eV": -2.2, "lower_mark_eV": -5.0, "upper_mark_eV": -1.2}, "P 3p": {"electrons_per_atom": 4.0, "centre_eV": -3.92, "lower_mark_eV": -5.5, "upper_mark_eV": -1.8}}, "states_at_the_fermi_level_per_eV_per_atom": 0.63, "mean_states_per_eV_per_atom_in_ranges_from_the_fermi_level": {"−1.5 to 0 eV": 0.65, "−0.3 to 0 eV": 0.61, "0 to 0.3 eV": 0.66, "0 to 1.5 eV": 0.91}, "shares_at_the_fermi_level_percent": {"Sc 3d": 87, "P 3p": 2, "Ga 4p": 1, "the rest": 9}, "states_at_the_fermi_level_per_eV_per_atom_of_its_element": {"Sc 3d": 0.82, "Ga 4s": 0.01, "Ga 4p": 0.068, "P 3p": 0.053}}, "ground_state": {"method": "r²SCAN", "program": "our DFT code", "energy_above_hull_meV_per_atom": 59, "magnetic_order": "antiferromagnetic"}, "notes_on_the_results": {"notes": ["Within 1.5 eV of the Fermi level the density of states, per eV and atom and averaged over about 0.1 eV, is highest (1.20) at +0.70 eV. Within 1.5 eV of the Fermi level it is lowest (0.45) at −0.70 eV.", "The remaining notes are on the crystal's structure and ground state.", "DFT often gives a metal weak moments that the real one lacks, so this one's may not be real."]}, "run_times": {"this_property": ["Our DFT code, r²SCAN single point with density of states (36 atoms, 80 k-points, 448-point k-mesh for the density of states, spin-polarised): 23 min on 16 vCPUs (Intel Xeon)."]}}